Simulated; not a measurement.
{"reaction": "Cu(dmap) + H2O → Cu(OH) + Hdmap", "what": "Exchange of dmap in (1-dimethylamino-2-propoxo)copper with H2O, in the gas", "ligands": {"dmap": "1-dimethylamino-2-propoxo", "OH": "hydroxo"}, "about": "Each species is calculated as one uncharged molecule in vacuum, in its lowest form found, whatever its form in a real solid, liquid or vapour. Molecules are chosen to fill series, and some have never been made.", "series": ["Exchange of dmap in M(dmap) with H2O, in the gas", "Exchange of X in CuX with H2O, in the gas"], "method": {"program": "The DFT code, in Gaussian basis sets, with all electrons and scalar relativity (X2C).", "structures": "Shapes, conformers and spins were searched with the learned potential OrbMol-v2. The lowest few of each spin were then relaxed in PBE0-D3(BJ), which also gave the harmonic vibrations. That used x2c-TZVPPall on C and H, and the energies' basis on other atoms.", "energies": "Single points on those structures, each with a search for lower electronic states, in x2c-TZVPPall (quadruple zeta from K on) with added diffuse functions, and with no counterpoise correction. Open shells are unrestricted, and so is a singlet where that lowers it. Each species has the spin that is lowest in ωB97M-V, which is the main method. ωB97M(2) is a double hybrid. Its second-order term can fail badly for a partly filled d shell, above all in the first row.", "CCSD(T)": "On restricted Hartree–Fock orbitals, in x2c-TZVPPall, plus MP2's change on going to x2c-QZVPPall with added diffuse functions. Hf to Hg instead have cc-pwCVTZ-PP and cc-pwCVQZ-PP, with core potentials. The valence is correlated, with any shells just under it, and the rest is frozen. It isn't extrapolated to a complete basis.", "thermal_terms": "An ideal gas at 1 bar, of rigid rotors with PBE0-D3(BJ)'s unscaled harmonic vibrations. The entropy of modes under about 100 cm⁻¹ is damped by Grimme's formula. Only one conformer counts, so entropies and free energies of floppy molecules are rough. All the methods share these terms, and the spin–orbit shift.", "charges_and_bond_orders": "Intrinsic charges and spin populations come from the DFT code's own form of intrinsic atomic orbitals, and bond orders are Wiberg–Mayer indices in similar orbitals.", "spin_orbit_coupling": "Only degenerate radicals' first-order lowering is counted, from their PBE0 orbitals, or for a free atom from the DFT code's built-in PBE atom."}, "check_against_measurements": "This reaction counts as unchecked, as the check had too few cases like it. On 30 measured exchange enthalpies (nearly all the mean, per ligand, of replacing all of a centre's halides, methyls or hydrides with HF or water), ωB97M-V is off by a mean of 5 kJ/mol (11%), and passes the marks that were set beforehand.", "check_of_the_search": "Of 139 random reactions that were searched again, with 2.5 times the effort and other random starts, 0 of 263 species and 2 of 32 saddles came out over 4 kJ/mol lower. The largest fall in a barrier was 41 kJ/mol (13%). The reaction enthalpies moved by a mean of 0.1 kJ/mol (0.04%). That leaves out 1 whose repeat hadn't ended.", "doubts": ["Some of these results are doubtful; see the notes after them."], "products_less_reactants": {"enthalpy_at_298_K_kJ_per_mol": {"ωB97M-V": 46.2, "PBE0-D3(BJ)": 44.4, "r²SCAN-D4": 48.9, "ωB97M(2)": 59.5, "CCSD(T)": 74.3}, "agreement": "The 5 values agree on its sign. They span 30 kJ/mol, or 65% of ωB97M-V's.", "its_parts_kJ_per_mol": {"ωB97M-V electronic energy": 44.2, "spin–orbit shift": 0.0, "PBE0-D3(BJ) zero-point energy": 4.3, "heating to 298 K": -2.2}, "PBE0-D3(BJ)_entropy_at_298_K_J_per_mol_K": 27, "ωB97M-V_Gibbs_energy_at_1_bar_kJ_per_mol": {"298 K": 38, "500 K": 33, "700 K": 29}, "D3(BJ)_dispersion's_part_of_PBE0's_value_kJ_per_mol": 8.5}, "barrier": {"path": "One step, in the reactant's spin, in which one molecule of the co-reactant binds to the centre, and passes a hydrogen to the leaving ligand's donor atom. No other mechanism was searched, and one may be faster. Any complex of the two reactants isn't calculated here. Where a Lewis acid meets a base such as NH3 or H2O, the barrier from their complex can be higher by 100 kJ/mol or more.", "search": "It's the lowest found in 16 tries with the learned potential OrbMol-v2, refined in PBE0-D3(BJ). It was followed downhill to both sides in PBE0-D3(BJ) too. ", "check_against_measurements": "This kind of step is unchecked, as the check had no such case. A check on 9 measured activation energies (of β-hydride elimination from alkyls of B, Al and Ga, and of the decay of SiH4, Si2H6 and GeH4) missed its marks, as only 5 gave a saddle in PBE0. With ωB97M-V added for such saddles, 9 of the same cases give one, and ωB97M-V is off by a mean of 10 kJ/mol (6.3%), and most on Si2H6, whose saddle lies under its products. Its changes between like molecules are 83% off, and too few are clear for a verdict.", "notes": ["The saddle lies below the separate reactants, which first bind to each other.", "In enthalpy the saddle lies below the separate products, so parting those takes more than this barrier."], "from_the_separate_reactants_to_the_saddle_without_tunnelling": {"enthalpy_at_298_K_kJ_per_mol": {"ωB97M-V": -71.0, "PBE0-D3(BJ)": -73.9, "r²SCAN-D4": -87.1, "ωB97M(2)": -78.9, "CCSD(T)": -79.0}, "agreement": "The 5 values agree on its sign. They span 16 kJ/mol, or 23% of ωB97M-V's.", "its_parts_kJ_per_mol": {"ωB97M-V electronic energy": -72.1, "spin–orbit shift": 0.0, "PBE0-D3(BJ) zero-point energy": 7.5, "heating to 298 K": -6.3}, "PBE0-D3(BJ)_entropy_at_298_K_J_per_mol_K": -165, "ωB97M-V_Gibbs_energy_at_1_bar_kJ_per_mol": {"298 K": -22, "500 K": 12, "700 K": 46}, "D3(BJ)_dispersion's_part_of_PBE0's_value_kJ_per_mol": -6.3}, "saddle_in_PBE0-D3(BJ)": {"imaginary_wavenumber_cm⁻¹": 73, "breaking": [{"bond": "O–H", "length_Å": 1.044, "order": 0.61}, {"bond": "Cu–O", "length_Å": 2.15, "order": 0.12}], "forming": [{"bond": "O–H", "length_Å": 1.502, "order": 0.23}, {"bond": "Cu–O", "length_Å": 1.978, "order": 0.27}], "moving_hydrogen's_intrinsic_charge_e": 0.38, "centre's_intrinsic_charge_e": 0.64, "atoms_Å": "Cu 0.000 0.000 0.000; O -0.616 -1.060 -1.766; C 0.359 -0.620 -2.627; C 0.003 -0.905 -4.080; C 0.553 0.898 -2.464; N 0.965 1.298 -1.091; C 0.652 2.710 -0.866; C 2.409 1.096 -0.926; H 1.340 -1.106 -2.435; H 0.780 -0.571 -4.774; H -0.937 -0.410 -4.335; H -0.140 -1.978 -4.209; H 1.280 1.305 -3.181; H -0.419 1.358 -2.654; H -0.421 2.867 -0.959; H 1.168 3.343 -1.599; H 0.968 3.003 0.135; H 2.703 1.352 0.091; H 2.662 0.055 -1.115; H 2.965 1.728 -1.631; O -0.592 -1.799 0.572; H -0.637 -1.821 -0.470; H -1.487 -1.884 0.903"}}, "rates": {"method": "Transition-state theory for this one path, with no tunnelling or recrossing, for a free precursor molecule in 100 Pa of the co-reactant. It's capped where the step or its reverse would outrun the collisions of hard spheres 5 Å across. Where the two bind by over about 90 kJ/mol, most of the precursor can be held as their complex, and reacts more slowly than this. It's the forward rate alone, in the high-pressure limit, so a small molecule at a reactor's pressure can be far slower, and a surface far faster. The rates aren't checked against measurements, and an error of 10 kJ/mol changes one 8-fold at 300 °C. The methods share their entropies, whose error can be tenfold too, and isn't in the spread.", "200 °C": {"log10_of_the_rate_per_s": {"ωB97M-V": 3.0, "PBE0-D3(BJ)": 3.2, "r²SCAN-D4": 2.7, "ωB97M(2)": 1.6, "CCSD(T)": -0.1}, "spread_across_methods_in_powers_of_ten": 3.3, "in_ωB97M-V": {"set_by": "the products' parting", "ΔH_kJ_per_mol": 45, "log10_of_the_prefactor_of_exp(−ΔH/RT)_per_s": 8.0}}, "300 °C": {"log10_of_the_rate_per_s": {"ωB97M-V": 3.8, "PBE0-D3(BJ)": 4.0, "r²SCAN-D4": 3.6, "ωB97M(2)": 2.6, "CCSD(T)": 1.3}, "spread_across_methods_in_powers_of_ten": 2.7, "in_ωB97M-V": {"set_by": "the products' parting", "ΔH_kJ_per_mol": 45, "log10_of_the_prefactor_of_exp(−ΔH/RT)_per_s": 7.9}}, "400 °C": {"log10_of_the_rate_per_s": {"ωB97M-V": 4.4, "PBE0-D3(BJ)": 4.5, "r²SCAN-D4": 4.2, "ωB97M(2)": 3.4, "CCSD(T)": 2.2}, "spread_across_methods_in_powers_of_ten": 2.3, "in_ωB97M-V": {"set_by": "the products' parting", "ΔH_kJ_per_mol": 44, "log10_of_the_prefactor_of_exp(−ΔH/RT)_per_s": 7.8}}}, "species": [{"species": "Cu(dmap)", "name": "(1-dimethylamino-2-propoxo)copper", "formula": "C5H12CuNO", "spin": "singlet", "spins_tried": ["singlet", "triplet"], "starts_relaxed": {"by the learned potential": 30, "by DFT, until clearly higher": 2}, "in_PBE0-D3(BJ)": {"bonds_to_the_centre": [{"ligand": "dmap", "count": 1, "binds": "by 2 of its 2 possible donor atoms", "distances_Å": {"Cu–O": 1.862, "Cu–N": 2.059}, "sum_of_those_bonds'_orders": 0.68, "ligand's_intrinsic_charge_e": -0.64}], "angles_degrees": {"N–Cu–O": [97]}, "centre's_charge_e": {"intrinsic": 0.64, "Bader": 0.57}, "dipole_moment_D": 5.19, "highest_filled_level_eV": -5.18, "orbital_gap_eV": 3.74, "zero_point_energy_kJ_per_mol": 450.3, "entropy_at_298_K_J_per_mol_K": 407, "strongest_harmonic_infrared_bands_[cm⁻¹,km/mol]": [[1157, 76], [2865, 95], [2991, 67], [2998, 100], [3109, 54]], "atoms_Å": "Cu 0.000 0.000 0.000; O -0.195 -1.095 -1.493; C 0.558 -0.468 -2.467; C -0.013 -0.750 -3.849; C 0.626 1.065 -2.285; N 1.069 1.490 -0.938; C 0.755 2.895 -0.715; C 2.504 1.270 -0.774; H 1.602 -0.842 -2.466; H 0.589 -0.301 -4.645; H -1.034 -0.366 -3.916; H -0.050 -1.828 -4.007; H 1.282 1.518 -3.043; H -0.385 1.458 -2.426; H -0.319 3.052 -0.809; H 1.268 3.540 -1.443; H 1.068 3.189 0.287; H 2.809 1.563 0.230; H 2.736 0.216 -0.919; H 3.075 1.860 -1.504"}}, {"species": "H2O", "name": "water", "formula": "H2O", "smiles": "O", "spin": "singlet"}, {"species": "Cu(OH)", "name": "hydroxocopper", "formula": "HCuO", "spin": "singlet", "spins_tried": ["singlet", "triplet"], "starts_relaxed": {"by the learned potential": 14, "by DFT, until clearly higher": 6}, "in_PBE0-D3(BJ)": {"bonds_to_the_centre": [{"ligand": "OH", "count": 1, "distances_Å": {"Cu–O": 1.763}, "bond_order": 0.73, "relaxed_force_constant_N_per_m": 310, "ligand's_intrinsic_charge_e": -0.61}], "centre's_charge_e": {"intrinsic": 0.61, "Bader": 0.56}, "dipole_moment_D": 3.79, "highest_filled_level_eV": -6.85, "orbital_gap_eV": 4.24, "zero_point_energy_kJ_per_mol": 31.8, "entropy_at_298_K_J_per_mol_K": 245, "strongest_harmonic_infrared_bands_[cm⁻¹,km/mol]": [[634, 40], [802, 72], [3876, 42]], "atoms_Å": "Cu 0.000 0.000 0.000; O -0.950 0.888 -1.190; H -0.386 1.514 -1.651"}}, {"species": "Hdmap", "name": "1-dimethylamino-2-propanol", "formula": "C5H13NO", "smiles": "C[C@H](O)CN(C)C", "spin": "singlet"}], "notes_on_the_results": {"doubts": ["ωB97M-V's reaction energy is 28 kJ/mol below CCSD(T)'s 72 (both electronic), so the main value is unsure.", "CCSD(T) is unsure for Cu(OH), whose T1 diagnostic is 0.041."]}, "run_times": ["search over shapes, conformers and spins, with the learned potential OrbMol-v2, 4 runs (3 to 20 atoms): 13 to 134 s each on 4 vCPUs (AMD EPYC).", "PBE0-D3(BJ) relaxations and vibrations, in the DFT code, 2 runs (20 atoms): 37 to 185 s each on 8 vCPUs (AMD EPYC).", "single points in four functionals, with PBE0's charges and bond orders, in the DFT code, 3 runs (20 to 23 atoms): 79 to 387 s each on 8 vCPUs (AMD EPYC).", "PBE0-D3(BJ) relaxations and vibrations, in the DFT code, 2 runs (3 atoms): 7 to 84 s each on 4 vCPUs (AMD EPYC).", "single points in four functionals, with PBE0's charges and bond orders, in the DFT code, 2 runs (3 atoms): 13 to 89 s each on 4 vCPUs (AMD EPYC).", "CCSD(T) in a triple-zeta basis, and MP2 in a quadruple-zeta one, in the DFT code, 2 runs (20 atoms): 149 to 508 s each on 16 vCPUs (AMD EPYC).", "CCSD(T) in a triple-zeta basis, and MP2 in a quadruple-zeta one, in the DFT code, 2 runs (3 atoms): 3 to 12 s each on 4 vCPUs (AMD EPYC).", "search for the saddle point, with the learned potential OrbMol-v2 (23 atoms): 427 s on 4 vCPUs (AMD EPYC).", "PBE0-D3(BJ) saddle search and vibrations, in the DFT code (23 atoms): 493 s on 8 vCPUs (AMD EPYC).", "CCSD(T) in a triple-zeta basis, and MP2 in a quadruple-zeta one, in the DFT code (23 atoms): 29 s on one H200."]}